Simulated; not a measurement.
{"formula": "GdMg2", "space_group": "Fd-3m", "property": "magnetic ground state among collinear orders", "method": {"name": "r²SCAN", "program": "dft", "known_error": "On compounds whose moments are Gd's in our tests, it told rightly whether a magnet has a net moment or is an antiferromagnet in 74 of 88, and gave a net moment to 14 of the 68 antiferromagnets. Its competing phases and elements may have used one too. Put on one zero, their energies agreed within 0.13 meV per atom in nine of ten, but about one magnetic run in fifty ended in another state."}, "notes": ["The moments are spins alone, and a site's is that within a sphere whose radius is about 0.4 of its atom's shortest bond.", "r²SCAN can choose the wrong magnetic order in a metal."], "caution": "Some of these results are doubtful; see the notes after them.", "values": {"magnetic_order": "antiferromagnetic", "kind_of_order_is_decided_in_this_method": true, "net_moment_μB_per_formula_unit": 0.0, "site_moments_μB": {"Gd": [7.65, -7.65]}, "list_of_orders": [{"order": "the ground state's order (spins opposed in 1/4 of the Gd–Gd pairs at 3.73 Å)", "energy_meV_per_magnetic_atom": -16.2}, {"order": "parallel spins", "energy_meV_per_magnetic_atom": 0}, {"order": "spins opposed in half of the Gd–Gd pairs at 3.73 Å", "energy_meV_per_magnetic_atom": 18.8}, {"order": "spins opposed in all of the Gd–Gd pairs at 3.73 Å", "energy_meV_per_magnetic_atom": 74}]}, "structure": {"origin_choice": 2, "cell": {"a": 8.599}, "sites": [["Gd", "8a", 0.125, 0.125, 0.125], ["Mg", "16d", 0.5, 0.5, 0.5]], "relaxed_in": "r²SCAN", "starting_structure": "a measured one from the Crystallography Open Database"}, "ground_state": {"method": "r²SCAN", "program": "dft", "energy_above_hull_meV_per_atom": 0}, "notes_on_the_results": {"notes": ["By their coarse meshes of k-points, the list's energies can be several meV off.", "Spins are opposed in 1/4 of the Gd–Gd pairs at 3.72 Å. The spins form (111) layers 1.2 to 3.7 Å apart, two up and two down.", "This is the lowest state found from five collinear starts. The list's distances and energies, per Gd, are from rougher runs with fewer k-points, on the structure relaxed from parallel spins. With the two compared states relaxed and with the full k-points, this state lies 12.4 meV per Gd below parallel spins. The list leaves out further states, from +76 up.", "In its magnetic order, a distortion shifts atoms by up to 0.01 Å, which is averaged out in the structure that is given."]}}